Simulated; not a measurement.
{"formula": "Lu2Ta2O7", "space_group": "Fd-3m", "property": "optical response and colour of a metal", "method": {"name": "r²SCAN", "program": "dft", "known_error": "In our tests on 21 metals, its reflectance near 633 nm missed the measured one by 4 percentage points in the median, but by 19 to 28 in copper, TiN and AuAl₂, and in an earlier test by 38 in VN."}, "notes": ["The spectrum is that of independent particles, without local fields or spin–orbit coupling. The free electrons' damping isn't calculated, but taken as 0.1 eV. The transitions between bands are smeared by 0.1 eV, and their lifetimes, which would smooth peaks and dips, are left out.", "A reflectance is a flat surface's at normal incidence, and the colour is that of its mirror reflection in daylight. They and ε are means over polarisations. The film is free-standing and has that mean ε, and the sunlight is AM1.5G. The sphere is far smaller than the wavelength, and a value for a range is a mean over photon energy. The dip is the lowest clear local minimum from 390 to 750 nm, and its place is only rough."], "caution": "Some of these results are doubtful; see the notes after them.", "values": {"unscreened_plasma_energy_of_free_electrons_eV": null, "lowest_plasmon_eV": null, "interband_onset_eV": null, "reflectance_percent": {"450 nm": 8, "550 nm": 6, "633 nm": 21, "650 nm": 20}, "permittivity_at_633_nm": {"ε1": 0.77, "ε2": 3.3}, "dip_in_reflectance": {"wavelength_nm": 520, "reflectance_percent": 3}, "interband_ε2": {"0.5 eV": 8.4, "0.75 eV": 10, "1 eV": 9.5, "1.25 eV": 12, "1.5 eV": 8.3, "2 eV": 3.2, "3 eV": 0.07, "5 eV": 2.7}, "colour_CIELAB": {"L*": 38, "a*": 31, "b*": 10, "C*": 33}, "sunlight_absorbed_by_an_opaque_piece_percent": 74, "daylight_through_a_10_nm_film_percent": 86, "absorption_of_a_small_sphere_in_water_um2_per_um3": {"400 to 700 nm": 10, "700 to 1350 nm": 14}, "mean_interband_ε2_from_800_to_2500_nm": 10}, "structure": {"origin_choice": 2, "cell": {"a": 10.145}, "sites": [["Lu", "16c", 0, 0, 0], ["Ta", "16d", 0.5, 0.5, 0.5], ["O", "8a", 0.125, 0.125, 0.125], ["O", "48f", 0.4015, 0.125, 0.125]], "relaxed_in": "r²SCAN", "starting_structure": "a guess, made by putting other elements into another crystal's structure, and relaxing or resizing it with learned potentials"}, "ground_state": {"method": "r²SCAN", "program": "dft", "energy_above_hull_meV_per_atom": 126, "magnetic_order": "none"}, "notes_on_the_results": {"notes": ["In this method it is a semimetal, whose few free carriers depend on how the Fermi level is smeared. Their plasma energy comes out about 1.2 eV, which is too rough to count as a value, and the plasmon gets none either.", "Up to 8 eV, the mean ε₂ of the transitions between bands has local peaks of 12 at 1.3 eV and 5.0 at 5.4 eV. It is already over 1 at 0.3 eV, the lowest energy that is looked at, so no onset is given. But it falls under 1 higher up. Counting only energies below 5 eV, it stays there longest from 2.28 eV, and that stretch ends at 4.39 eV.", "Between 0.5 and 5 eV, a small sphere of it in water absorbs with its most prominent peak at 1.76 eV, where its cross-section for each volume is 31 μm² per μm³ and ε is −0.65 + 4.0i. The sphere's plasmon needs ε₁ near −3.5 and a small ε₂.", "The remaining notes are on the crystal's structure and ground state.", "The ground state's bands, in r²SCAN, touch or overlap only slightly, and that functional can close a real gap."]}, "run_times": {"this_property": ["r²SCAN single point with independent-particle optics (22 atoms, 6×6×6 k-mesh, 124 empty bands): 16 min on 4 vCPUs (AMD EPYC)."]}}